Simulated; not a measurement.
{"formula": "Cr2Rh6Pd", "space_group": "C2/m", "property": "plasma frequency and Fermi velocity", "method": {"name": "r²SCAN", "program": "The DFT code and BoltzTraP2 26.3.1", "known_error": "In our tests on 28 metals, its plasma frequencies missed the measured ones by 13% in the median and were mostly too high, most of all in the magnets Fe and FeSn, at 1.7 and 2.6 times the measured."}, "notes": ["The sums over the Fermi surface are at 300 K, without spin–orbit coupling. The plasma frequency is Drude's, unscreened. All electrons are taken to have one mean free path λ, which isn't calculated. Correlations that make electrons heavier are left out.", "These are the figures of the magnetic order that is given, and can change much with that order.", "The remaining notes are on the crystal's structure and ground state.", "r²SCAN puts the magnetic metals Cr, Fe and Co too low in energy beside many of their compounds, so one that has been made can seem unstable, most of all where that element is among its competing phases.", "r²SCAN can give a metal moments that are too large, or that the real one lacks, and can choose the wrong order."], "caution": "Some of these results are doubtful; see the notes after them.", "values": {"plasma_frequency_eV": 4.49, "rms_fermi_velocity_1e5_m_per_s": 3.41, "resistivity_times_mean_free_path_1e-16_ohm_m2": 9.36, "lowest_plasma_frequency_eV": 4.21, "highest_plasma_frequency_eV": 4.74, "resistivity_times_mean_free_path_along_best_axis_1e-16_ohm_m2": 8.88, "resistivity_times_mean_free_path_along_worst_axis_1e-16_ohm_m2": 9.99, "spin_polarisation_of_current_percent": 60}, "structure": {"cell": {"a": 8.506, "b": 3.814, "c": 8.091, "beta": 108.23}, "sites": [["Cr", "4i", 0.3306, 0, 0.7761], ["Rh", "4i", 0, 0, 0.6635], ["Rh", "4i", 0.3308, 0, 0.4419], ["Rh", "4i", 0.3329, 0, 0.1133], ["Pd", "2a", 0, 0, 0]], "relaxed_in": "r²SCAN", "starting_structure": "a calculated one from the Alexandria database"}, "ground_state": {"method": "r²SCAN", "program": "dft", "energy_above_hull_meV_per_atom": 69, "magnetic_order": "ferrimagnetic"}, "notes_on_the_results": {"notes": ["The plasma frequency is 4.74 eV at 5° from the normal to the bc plane, 4.49 along b and 4.21 at 5° from c, with a root mean square of 4.49.", "The resistivity times λ is 8.88 × 10⁻¹⁶ Ω m² at 2° from the normal to the bc plane, 9.26 along b and 9.99 at 2° from c, with a harmonic mean of 9.36.", "The mean plasma frequency is 4.01 eV for the majority spin and 2.00 eV for the minority spin, which add in squares. In these sums the two spins have 0.58 and 0.34 states per eV and atom, with root-mean-square velocities of 3.82 and 2.52 × 10⁵ m/s. With one relaxation time, the current's spin polarisation is 60%, in favour of the majority spin.", "These figures aren't quite converged: between the two densest k-meshes that were used, the lowest, the middle and the highest plasma frequency differ by 0.11, 0.18 and 0.15 eV, and their root mean square by 3%.", "A check of the slopes at some points suggests that the interpolation makes the plasma frequency about 5% too low."]}, "run_times": {"this_property": ["r²SCAN single point with band energies, 39 runs (9 atoms, 768 k-points, spin-polarised): from 21 s (bands at 259 k-points) to 1.9 min (bands at 449 k-points) on 16 vCPUs, summing to 41 min.", "BoltzTraP2, band interpolation and Boltzmann transport, 3 runs (9 atoms): from 5 s (19 bands, 164 irreducible k-points) to 12 s (20 bands, 1,214 irreducible k-points) on 4 vCPUs (Intel Xeon), summing to 24 s.", "BoltzTraP2, band interpolation and Boltzmann transport, 2 runs (9 atoms, 20 bands): 33 s (3,588 irreducible k-points) and 3.8 min (9,434 irreducible k-points) on 32 vCPUs (AMD EPYC).", "Together these used 13 vCPU-hours."]}}